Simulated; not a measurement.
{"film": "amorphous In–Ga oxide (In:Ga = 2:1)", "defect": "an added water molecule", "series": "Water molecules in amorphous In–Ga oxide (In:Ga = 2:1), from site to site", "method": "Plane-wave PAW DFT in our DFT code, at the one k-point (¼, ¼, ¼) and at the film's own fixed lattice. r²SCAN found the structures, with the middle of a smooth cutoff at 330 eV in the searches and then at 540 eV. HSE06, DD-PBE0 and HISS are single points at those structures, at 510 eV. DD-PBE0 has 1/ε∞ = 0.259 of exact exchange, by the film's calculated ε∞, and HISS is a double range-separated hybrid. An even number of electrons was relaxed without spin, and then tested for a lower magnetic state in r²SCAN, but not in the hybrids. \"HSE06, relaxed\" is no single point, but has each structure converged again in HSE06. At each charge DFT relaxed starting structures about the site. Where a first round of those gave a form of the wanted sort, with an even number of electrons, a learned potential proposed more. The lowest form of that sort was taken, which needn't be the lowest in the cell. Where hops were searched, it then settled, step by step, into any lower minimum that it reaches with its charge kept, either over less than 0.2 eV or, if that minimum is no hop away, by a way no higher than its lowest hop. The film wasn't annealed about it. Only the neutral molecule was searched, whole or split into two hydroxyls. For those, each H in turn was also tried on every O within 6 Å of the chosen one, so they needn't be neighbours. The first starts lay within about 3.5 Å of the chosen O, and were followed wherever they relaxed to. No dispersion correction was added, which would lower a molecule's energy in the film. Its turning and rattling are treated as harmonic vibrations, which is crude in a wide void. A formation energy counts from the free molecule at rest. The edges are from a 2×2×2 mesh through Γ. Electrons that spread over more than a quarter of the atoms are the band's, and give no value. Atoms' charges and spins, lengths and harmonic wavenumbers are r²SCAN's, the last with all but the defect's own atoms held. A free energy adds the ideal gases, those atoms' modes and an O₂'s spin states, less the chosen O's three modes for each O of the film that those atoms include or replace, and no other change in the film's vibrations or edges. To see whether the glass itself had relaxed, each of r²SCAN's forms was undone and relaxed, which can miss a gain. A form one hop away wasn't, and may include one. It's the end of a hop that was recorded, and others may end lower. In, Ga and Zn count as bonded to O, F or N within 2.65, 2.35 and 2.5 Å, and to Cl within 0.35 more. Two anions are bonded within 2.1 Å, or 2.3 with Cl. A metal's count of O leaves out an added O₂. Its bond to O is broken or made if it passes that length by 0.15 Å on both sides. Coordinates are in Å from the middle of the defect's anions, or from the O that has most of a lone hole, as are a form's distances to the chosen site and to other forms. The film's change leaves out any atom that is added or taken out, with its bonds.", "film's_making": "The film is modelled by 8 cubic, periodic and stoichiometric cells of 180 atoms, with no surface and no hydrogen of their own. A learned potential cooled each from a melt, at 10 K/ps from 1,900 to 700 K, at no pressure. r²SCAN relaxed the cells to zero pressure, though a cube keeps a shear stress of about 1 GPa, and aged them: it put a vacancy (neutral, and +2) or a proton at each O, or a hydride beside each metal atom, relaxed, undid that and relaxed again, and kept any form that was over 0.04 eV lower with no O–O or metal–metal bond. A wider search can still find lower ones. A sputtered or ALD film isn't made so, and its structure may differ.", "known_errors": "At 30 sites of ten such defects in three compositions, r²SCAN's search was repeated with up to twice the starts and other random shakes. Of their 55 forms, 51 kept their energy within 0.05 eV. The other four differed by 0.3 to 0.5 eV (20 to 35% of r²SCAN's mean gap), two each way, so a search can miss a lower form. In cells four times as large, relaxed again in r²SCAN at the lower cutoff and with no new search, 55 formation energies moved by 0.13 eV, and 39 levels by 0.12 (root mean squares; both about 9% of that gap). Those of charged added O, of two holes and of two trapped electrons moved by up to 0.5. At the same structures, 16 r²SCAN levels differed in VASP by 0.04 eV, and 47 formation energies by 0.08 (root mean squares; 3 and 6% of that gap).", "lab_check": "No energy or level of this defect in an amorphous film was compared with a measurement, so those and their trends with composition are unchecked. In crystals, the enthalpies of making Zn(OH)₂, GaOOH and In(OH)₃ from their metals' oxides and water vapour were compared with measured ones, at 298 K and with r²SCAN's harmonic modes. HSE06's were 20% off (0.14 eV for each H₂O; a root mean square), within our bar of 0.2 eV, DD-PBE0's 19%, HISS's 18% and r²SCAN's 6%. HSE06's changes between metals were off by 97% of the measured changes (0.2 eV), which misses our bar of 50%, mostly as it binds GaOOH's water too weakly. The other hybrids' were about as far off, and r²SCAN's by 25%.", "cell": {"atoms": "In48 Ga24 O108", "side_Å": 13.21, "film's_density_g/cm³": 6.44}, "site": "cell 7, site 140, an O that was chosen beside its cell's widest void", "cell's_gap_eV": {"r²SCAN": 1.38, "HSE06": 2.38, "DD-PBE0": 3.15, "HISS": 3.3, "HSE06, relaxed": 2.45}, "charges": [{"charge": "0", "starting_structures": "177", "it_is": "a whole molecule", "its_anions": [{"atom": "O", "its_metals_(and_how_many_O_each_has)": "In at 2.39 Å (6 O)", "Bader_charge_e": -1.29}], "hydrogen": [{"nearest_O_Å": 1.006, "next_O_Å": 1.64, "between_those_O_Å": 2.64, "nearest_O's_metals": "In at 2.39 Å (6 O)", "other_H_Å": 1.591, "Bader_charge_e": 0.64}, {"nearest_O_Å": 0.986, "next_O_Å": 1.74, "between_those_O_Å": 2.71, "nearest_O's_metals": "In at 2.39 Å (6 O)", "other_H_Å": 1.591, "Bader_charge_e": 0.62}], "from_the_chosen_site_Å": 2.71, "film's_change": {"furthest_move": "O by 0.29 Å"}, "atoms_within_3.5_Å_xyz": "O 0.00 0.00 0.00; H -0.74 0.26 0.59; H 0.67 -0.46 0.59; In 0.88 1.98 -1.01; Ga -1.18 -0.48 -2.15; O 1.62 -1.37 1.57; O 2.11 1.53 0.57; O -0.67 1.34 -2.24; O -2.21 0.84 1.33; O -2.46 -0.92 -0.92; O 0.19 -1.66 -2.30; O -0.62 3.23 -0.04; O 0.01 0.20 3.29; O -1.71 -2.20 1.82; Ga -3.34 0.46 -0.10; O 2.50 0.98 -2.10", "its_own_atoms'_wavenumbers_cm⁻¹": [3289, 2910, 1672, 959, 854, 769, 319, 299, 215], "formation_energy_eV": {"r²SCAN": -0.69, "HSE06": -0.37, "DD-PBE0": -0.39, "HISS": -0.46, "HSE06, relaxed": -0.36}, "to_add_for_a_free_energy_eV": {"against": "0.01 bar of H₂O", "100 °C": 0.85}, "lowest_form_of_the_other_sort": {"it_is": "two hydroxyls", "its_anions": [{"atom": "O", "its_metals_(and_how_many_O_each_has)": "In at 2.16 Å (5 O), Ga at 2.25 Å (6 O), In at 2.25 Å (6 O)", "Bader_charge_e": -1.3}, {"atom": "O", "its_metals_(and_how_many_O_each_has)": "Ga at 2.05 Å (5 O), In at 2.29 Å (6 O)", "Bader_charge_e": -1.28}], "hydrogen": [{"nearest_O_Å": 0.975, "next_O_Å": 1.94, "between_those_O_Å": 2.89, "nearest_O's_metals": "Ga at 2.05 Å (5 O), In at 2.29 Å (6 O)", "other_H_Å": 2.022, "Bader_charge_e": 0.58}, {"nearest_O_Å": 1.009, "next_O_Å": 1.66, "between_those_O_Å": 2.65, "nearest_O's_metals": "In at 2.16 Å (5 O), Ga at 2.25 Å (6 O), In at 2.25 Å (6 O)", "other_H_Å": 2.022, "Bader_charge_e": 0.64}], "from_the_chosen_site_Å": 1.51, "film's_change": {"furthest_move": "Ga by 0.32 Å"}, "its_own_atoms'_wavenumbers_cm⁻¹": [3548, 2887, 1179, 1068, 892, 832, 440, 395, 377, 336, 270, 250], "formation_energy_eV": {"r²SCAN": -0.66, "HSE06": -0.35, "DD-PBE0": -0.37, "HISS": -0.45, "HSE06, relaxed": -0.34}, "to_add_for_a_free_energy_eV": {"against": "0.01 bar of H₂O", "100 °C": 0.84}}}], "two_hydroxyls_over_the_whole_molecule_eV": {"r²SCAN": 0.03, "HSE06": 0.02, "DD-PBE0": 0.02, "HISS": 0.01, "HSE06, relaxed": 0.02}, "note_on_the_runs": "A run of rough relaxations has up to four, with the time of all and the steps of the longest.", "run_times": ["rough r²SCAN relaxations of a search, in our DFT code, 48 runs (180 to 183 atoms): 225 to 2,059 s each on 4 vCPUs (AMD EPYC, Intel Xeon).", "relaxations with a learned potential, and not DFT (183 atoms): 8 s on one shared H100.", "r²SCAN relaxation and single point, in our DFT code, 2 runs (183 atoms): 326 to 451 s each on 8 vCPUs (Intel Xeon).", "single points in HSE06, DD-PBE0, HISS, with the search for lower states, in our DFT code, 2 runs (183 atoms): 54 to 55 s each on one H100.", "HSE06 relaxation and single point, in our DFT code, 2 runs (183 atoms): 28 to 31 s each on one H100.", "r²SCAN force constants by finite differences, in our DFT code, 3 runs (180 to 183 atoms): 296 to 1,052 s each on 8 vCPUs (AMD EPYC, Intel Xeon).", "the molecule H₂O in each method, with its modes, in our DFT code (3 atoms): 230 s on 8 vCPUs (AMD EPYC).", "rough r²SCAN relaxations of a search, in our DFT code (180 atoms): 7 s on one H200.", "r²SCAN relaxation and single point, in our DFT code (180 atoms): 15 s on one H200.", "single points in HSE06, DD-PBE0, HISS, with the search for lower states, in our DFT code (180 atoms): 40 s on one H200.", "HSE06 relaxation and single point, in our DFT code (180 atoms): 25 s on one H200.", "single points in r²SCAN, HSE06, DD-PBE0, HISS, with the search for lower states, in our DFT code (180 atoms): 129 s on one H200.", "single points in HSE06, with the search for lower states, in our DFT code (180 atoms): 40 s on one H200."]}